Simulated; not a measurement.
{"formula": "HgAs2O6", "space_group": "P-31m", "property": "phonon spectrum", "method": {"name": "harmonic phonons by finite displacements in r²SCAN", "program": "The DFT code for the forces and phonopy 4.13 for the interpolation, with our own scripts for the force constants and sums", "known_error": "In our tests of r²SCAN on insulators without moments, the highest optical frequency at Γ, without any longitudinal shift, was typically 1.3% from the measured one (91 crystals) and the entropy at 298 K 1.2% (62), with nine in ten within about 6 and 4%, but one soft polar mode was 30% too low."}, "notes": ["The force constants are from frozen waves at 4 distinct wavevectors, on a superlattice that is at least 9 Å across.", "The LO–TO splitting is from Born charges and ε∞ found by perturbation theory with r²SCAN.", "The optical frequencies at Γ are without the shift of the longitudinal modes.", "On a superlattice under 10 Å across the displacements may be off by 5% or more, since it has few of the long waves on which they rest.", "The sums over the modes are given whether or not the crystal survives to each temperature, and leave out anharmonicity and thermal expansion.", "An instability between the calculated wavevectors could be missed, as could a weak one to a uniform strain.", "The Debye temperature is that of a Debye spectrum with the same mean frequency, and can lie far from the usual one, which rests on the sound waves.", "The dispersion's lines are in the reciprocal axes of the conventional cell, and run from Γ up to the wave that doubles the primitive cell. A point with * is interpolated, which is least sure for the lowest branches, and can make a real mode imaginary. At ζ = 0 the longitudinal modes have their shift for that direction. On a superlattice under 10 Å across, a low mode with * can be off by half or more, as one was in our test of HfVGe.", "The values leave out spin–orbit coupling.", "The remaining notes are on the crystal's structure and ground state.", "The gap in r²SCAN is typically 20 to 30% too narrow, by our tests."], "values": {"has_imaginary_modes": false, "highest_frequency_cm-1": 771, "optical_frequencies_at_gamma_cm-1": [97, 97, 113, 198, 264, 264, 332, 352, 352, 376, 401, 401, 515, 515, 522, 522, 597, 597, 635, 639, 701, 734, 736, 736], "highest_longitudinal_frequency_at_gamma_cm-1": 751, "frequencies_at_zone_boundary_cm-1": {"A": [40, 40, 68, 68, 125, 128, 202, 253, 253, 339, 358, 358, 370, 401, 401, 502, 502, 511, 511, 575, 575, 643, 698, 731, 750, 750, 755], "L": [53, 72, 91, 103, 150, 172, 261, 263, 270, 311, 316, 317, 339, 430, 437, 512, 517, 572, 575, 598, 632, 637, 646, 690, 725, 740, 760], "M": [62, 77, 90, 91, 126, 153, 266, 269, 269, 301, 312, 329, 343, 416, 422, 512, 517, 544, 591, 602, 624, 628, 678, 720, 733, 735, 752]}, "dispersion_cm-1": {"(ζ, 0, 0)": {"ζ = 0": [0, 0, 0, 97, 112, 113, 198, 264, 264, 332, 352, 376, 393, 401, 401, 515, 515, 522, 596, 597, 635, 639, 701, 714, 734, 736, 736], "ζ = 1/4*": [43, 56, 80, 96, 102, 162, 194, 265, 271, 312, 350, 354, 370, 407, 410, 513, 516, 552, 577, 609, 611, 640, 693, 714, 733, 737, 746], "ζ = 1/2": [62, 77, 90, 91, 126, 153, 266, 269, 269, 301, 312, 329, 343, 416, 422, 512, 517, 544, 591, 602, 624, 628, 678, 720, 733, 735, 752]}, "(ζ, ζ, 0)": {"ζ = 0": [0, 0, 0, 97, 112, 113, 198, 264, 264, 332, 352, 376, 393, 401, 401, 515, 515, 522, 596, 597, 635, 639, 701, 714, 734, 736, 736], "ζ = 1/3*": [66, 66, 93, 140, 140, 178, 239, 239, 251, 312, 312, 361, 361, 371, 440, 494, 544, 544, 549, 609, 609, 676, 689, 689, 733, 733, 758], "ζ = 1/2": [62, 77, 90, 91, 126, 153, 266, 269, 269, 301, 312, 329, 343, 416, 422, 512, 517, 544, 591, 602, 624, 628, 678, 720, 733, 735, 752]}, "(0, 0, ζ)": {"ζ = 0": [0, 0, 0, 97, 97, 153, 198, 264, 264, 333, 352, 352, 376, 401, 401, 515, 515, 522, 522, 597, 597, 639, 701, 734, 736, 736, 751], "ζ = 1/4*": [23, 23, 74, 86, 86, 148, 200, 258, 258, 335, 355, 355, 373, 401, 401, 512, 512, 514, 514, 584, 584, 641, 700, 732, 744, 744, 753], "ζ = 1/2": [40, 40, 68, 68, 125, 128, 202, 253, 253, 339, 358, 358, 370, 401, 401, 502, 502, 511, 511, 575, 575, 643, 698, 731, 750, 750, 755]}}, "density_of_states": {"bin_width_cm-1": 40, "percent_of_modes": [0, 8, 8, 4, 4, 1, 8, 5, 8, 5, 5, 1, 5, 6, 6, 7, 3, 5, 9, 2]}, "mean_frequency_cm-1": 412, "mean_frequency_by_element_cm-1": {"Hg": 82, "As": 312, "O": 501}, "debye_temperature_of_the_mean_frequency_K": 791, "widest_gap_cm-1": 32, "branch_groups": [{"branches": 9, "range_cm-1": [0, 280], "kinetic_energy_percent": {"O": 34, "As": 33, "Hg": 33}}, {"branches": 6, "range_cm-1": [298, 458], "kinetic_energy_percent": {"O": 67, "As": 33}}, {"branches": 12, "range_cm-1": [490, 771], "kinetic_energy_percent": {"O": 91}}], "zero_point_energy_meV_per_atom": 76.7, "vibrational_free_energy_meV_per_atom": {"50 K": 76, "100 K": 75, "200 K": 66, "298 K": 51, "600 K": -29, "1000 K": -189}, "vibrational_entropy_J_per_K_mol_atoms": {"50 K": 1.8, "100 K": 5.0, "200 K": 11.8, "298 K": 17.9, "600 K": 32.2, "1000 K": 44.2}, "isochoric_heat_capacity_J_per_K_mol_atoms": {"50 K": 3.1, "100 K": 6.7, "200 K": 13.2, "298 K": 17.6, "600 K": 22.6, "1000 K": 24.0}, "isochoric_specific_heat_at_298_K_J_per_g_K": 0.355, "mean_on_site_force_constant_N_per_m": {"Hg": 102, "As": 568, "O": 271}, "rms_displacement_along_one_axis_at_298_K_Å": {"Hg": 0.088, "As": 0.067, "O": 0.081}, "rms_displacement_along_one_axis_at_0_K_Å": {"Hg": 0.034, "As": 0.033, "O": 0.053}, "rms_displacement_by_axis_at_298_K_Å": {"Hg": {"c": 0.075, "perpendicular to c": 0.093}, "As": {"c": 0.077, "perpendicular to c": 0.061}, "O": {"c": 0.088, "perpendicular to c": 0.078}}}, "structure": {"cell": {"a": 4.87, "c": 5.039}, "sites": [["Hg", "1a", 0, 0, 0], ["As", "2d", "1/3", "2/3", 0.5], ["O", "6k", 0.379, 0, 0.2968]], "relaxed_in": "r²SCAN", "starting_structure": "a measured one from the Crystallography Open Database"}, "ground_state": {"method": "r²SCAN", "program": "dft", "energy_above_hull_meV_per_atom": 0, "magnetic_order": "none"}, "notes_on_the_results": {"notes": ["The zone's boundary is listed only where a wave doubles the cell. The softest mode there has 60% of its kinetic energy on As and 40% on O, and moves the atoms mostly perpendicular to c."]}, "run_times": {"this_property": ["r²SCAN single point, 9 runs (9 atoms, 216 k-points): 17 to 27 s each on 4 vCPUs (AMD EPYC), summing to 3.0 min.", "r²SCAN single point, 20 runs (18 atoms, 108 k-points): 8 to 13 s each on 16 vCPUs (AMD EPYC), summing to 3.3 min.", "r²SCAN DFPT permittivity and Born charges with their ground state (9 atoms, 150 k-points, further k-points of its own for the field's response): 15 s on 16 vCPUs (AMD EPYC).", "phonopy, phonon spectrum and thermal properties from given force constants (9 atoms): 3 s on 4 vCPUs (AMD EPYC).", "phonopy, phonon density of states from given force constants (9 atoms): 2 s on 4 vCPUs (AMD EPYC).", "phonopy, phonon dispersion from given force constants (9 atoms): 2 s on 4 vCPUs (AMD EPYC).", "Together these used 70 vCPU-minutes."]}}